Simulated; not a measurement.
{"formula": "Zn3MnTe4", "space_group": "P-43m", "property": "relaxed structure and formation energy", "method": {"name": "r²SCAN+rVV10", "program": "dft", "known_error": "On compounds with a large volume per atom in our tests, it missed measured formation enthalpies by 0.06 eV per atom and volumes by 1.7% on average. Its competing phases and elements may have used one too. Put on one zero, their energies agreed within 0.13 meV per atom in nine of ten, but about one magnetic run in fifty ended in another state."}, "notes": ["A learned potential took the relaxation's first steps, and DFT finished it. No distortion of lower symmetry was looked for, except any that an order of spins or orbitals brings, so the crystal may be unstable against one.", "The values with spin–orbit coupling rest on a further run, with no atom moved and the spins started along c. All the others leave it out.", "The hull is built from a list of measured and predicted phases of these elements, in the same method. Most of those were relaxed by a learned potential and then loosely by DFT, which in a few left the potential's cell as it was.", "In our tests the cohesive energies of 22 transition metals missed by 0.4 eV per atom on average, and a compound carries its elements' errors in proportion.", "The formation energy is relative to hcp Zn, antiferromagnetic δ-Mn (lower in r²SCAN+rVV10 than its usual form) and trigonal Te.", "Our list of phases has no other structure of this formula, so none was compared.", "Its gap is called direct or indirect in the zone of the magnetic cell, which is twice as large as the crystal's primitive cell and folds its bands.", "Without a U, the gap in r²SCAN+rVV10 of a compound with moments on an open d shell can be several times too narrow.", "With spin–orbit coupling a gap in r²SCAN+rVV10 is usually too narrow, so it needn't be nearer the real one than the gap without.", "r²SCAN+rVV10 can choose the wrong magnetic order, or give one to a crystal that really has none."], "values": {"formation_energy_eV_per_atom": -0.525, "energy_above_hull_meV_per_atom": 18, "cohesive_energy_eV_per_atom": 2.84, "band_gap_eV": 1.74, "gap_is_direct": true, "least_direct_gap_eV": 1.74, "density_g_per_cm3": 5.47, "volume_Å3_per_atom": 28.89, "magnetic_order": "antiferromagnetic", "kind_of_order_is_decided_in_this_method": true, "net_moment_μB_per_formula_unit": 0.0, "formation_energy_with_spin_orbit_eV_per_atom": -0.515, "band_gap_with_spin_orbit_eV": 1.55, "dimensions_of_bonding": 3, "is_polar": false, "nearest_neighbours_Å": {"Zn–Te": 2.64, "Mn–Te": 2.7}, "neighbours": {"Zn": "4 Te at 2.64 Å [ZnTe₄ tetrahedron]", "Mn": "4 Te at 2.70 Å [MnTe₄ tetrahedron]", "Te": "3 Zn at 2.64 Å and 1 Mn at 2.70 Å"}, "lowest_mixture_of_other_formulas": [{"formula": "ZnTe", "space_group": "F-43m", "share_of_atoms": 0.75, "formation_energy_eV_per_atom": -0.534, "structure_is_from": "the Materials Project"}, {"formula": "MnTe", "space_group": "P4/nmm", "share_of_atoms": 0.25, "formation_energy_eV_per_atom": -0.568, "structure_is_from": "our own calculations"}], "energy_above_that_mixture_meV_per_atom": 18}, "structure": {"cell": {"a": 6.137}, "sites": [["Zn", "3c", 0, 0.5, 0.5], ["Mn", "1a", 0, 0, 0], ["Te", "4e", 0.2541, 0.2541, 0.2541]], "relaxed_in": "r²SCAN+rVV10", "before_relaxation": {"source": "a calculated one, made by putting other elements into a structure from the Materials Project or the Crystallography Open Database and relaxing it with the learned potential PET-OMat", "space_group": "P-43m", "cell": {"a": 6.218}, "sites": [["Zn", "3c", 0, 0.5, 0.5], ["Mn", "1a", 0, 0, 0], ["Te", "4e", 0.2523, 0.2523, 0.2523]]}}, "notes_on_the_results": {"notes": ["Through its 4 Te, Zn shares corners with 8 Zn (Zn–Te–Zn 110°) and 4 Mn. Through its 4 Te, Mn shares corners with 12 Zn.", "The MnTe in the mixture lies 12 meV per atom below its usual form, which is in space group P6_3/mmc (COD 1537607)."]}, "run_times": {"relaxation_and_ground_state": ["r²SCAN+rVV10 single point, 6 runs (spin-polarised): from 11 s (8 atoms, 32 k-points, light settings) to 26 s (8 atoms, 256 k-points) on 4 vCPUs (AMD EPYC), summing to 1.7 min.", "r²SCAN+rVV10 single point, 2 runs (16 atoms, 128 k-points, spin-polarised): 17 to 18 s each on 16 vCPUs (AMD EPYC).", "r²SCAN+rVV10 relaxation (8 atoms, 54 k-points, spin-polarised, 5 steps): 30 s on 4 vCPUs (AMD EPYC).", "r²SCAN+rVV10 single point, 2 runs (16 atoms, spin-polarised): 81 s (90 k-points) and 88 s (100 k-points) on 16 vCPUs (AMD EPYC).", "r²SCAN+rVV10 single point with band energies, 3 runs (16 atoms, spin-polarised): from 16 s (16 k-points, bands at 12 k-points) to 59 s (128 k-points, bands at 58 k-points) on 16 vCPUs (AMD EPYC), summing to 1.8 min.", "r²SCAN+rVV10+SOC single point with band energies, 2 runs (16 atoms, 16 k-points): 2.8 min (bands at 12 k-points) and 16 min (with a search for the band edges over many further k-points) on 16 vCPUs (AMD EPYC).", "Together these used 6.6 vCPU-hours."]}}